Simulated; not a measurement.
{"formula": "V2CrPtN", "space_group": "P4/mmm", "property": "magnetocrystalline anisotropy and orbital moments", "method": {"name": "r²SCAN with spin–orbit coupling, in the projected form, by second variation, summed by tetrahedra, without the spins' canting", "program": "dft", "known_error": "On 20 ferromagnetic metals in our tests, given their measured structures and orders, it had the measured easy direction for 16 and the anisotropy constant within a factor of two for 10, but another order can reverse its sign. r²SCAN has no unique form for spins that can tilt. On 60 random magnets with small cells, in the DFT code but with smearing, older PAW data and coarser k-meshes, the spin–orbit part in its multicollinear form, which we trust less, differed from the projected form's by a median of 21%, and had the other sign for 6."}, "notes": ["In the calculated order, spins are opposed in all of the Cr–V pairs at 2.79 Å and in none of the Cr–Cr pairs at 3.93 Å. The real crystal's pattern can be another.", "With so heavy an element, second variation can be a third off a self-consistent result.", "The anisotropy is for 0 K, and includes the dipolar energy. We haven't tested the orbital moments against measurements.", "The remaining notes are on the crystal's structure and ground state.", "r²SCAN can give a metal moments that are too large, or that the real one lacks, and can choose the wrong order."], "structure": {"cell": {"a": 3.929, "c": 3.957}, "sites": [["V", "2e", 0, 0.5, 0.5], ["Cr", "1a", 0, 0, 0], ["Pt", "1c", 0.5, 0.5, 0], ["N", "1b", 0, 0, 0.5]], "relaxed_in": "r²SCAN", "starting_structure": "a calculated one from the Open Quantum Materials Database"}, "values": {"anisotropy_constant_MJ_per_m3": -1.33, "anisotropy_energy_meV_per_magnetic_atom": -0.17, "easy_plane_at_right_angles_to": "c", "direction_is_clear_of_the_k_point_error": true, "orbital_moments_μB": {"spins along c": {"V": -0.012, "Cr": 0.024, "Pt": 0.004}, "spins along a": {"V": 0.004, "Cr": 0.001, "Pt": 0.003}}}, "ground_state": {"method": "r²SCAN", "program": "dft", "energy_above_hull_meV_per_atom": 57, "magnetic_order": "ferrimagnetic"}, "notes_on_the_results": {"notes": ["Spin–orbit coupling is added to the collinear state by second variation. In r²SCAN the spin moments within atomic spheres are V −0.96, Cr 2.15, Pt −0.05, N 0.06 μB. The magnetic atoms are taken to be those of V and Cr.", "The spins lie in the plane at right angles to c. Along c they cost 0.169 meV per magnetic atom more, so K = −1.33 MJ/m³, to within about 0.08 from the k-points and how they are summed.", "In meV per magnetic atom, the energy along a less that along c is made of −0.139 from spin–orbit coupling in second variation with smearing, −0.015 from removing the smearing and −0.015 from the dipolar fields between the atoms (without a sample's shape). Half the change in each element's spin–orbit energy is V +0.003, Cr −0.022, Pt −0.098, N +0.001. That splits what two elements cause together equally between them, and would add up to the first part if second order were exact.", "Orbital moments are means over a site's atoms, projected on orthogonalised (Löwdin) atomic orbitals, in second variation, and positive where parallel to the atom's spin.", "The dipolar part is summed over the spin density of the run without spin–orbit coupling. It leaves out each atom's field on itself, taking an atom to be all the points that lie nearest to it. With touching spheres as the atoms, it would be −0.019 meV per magnetic atom, in place of −0.015.", "In its projected form, r²SCAN sees the spin density only along the direction that is being tested, so a tilt of the spins away from that direction has no exchange field. Symmetry lets the spins cant when they lie along some of these directions. The projected form leaves out the energy of that canting, which can exceed the whole anisotropy, and reverse its sign.", "The finest k-mesh has 18,522 points. The directions' energies are summed on it by tetrahedra, which have no smearing but converge more slowly with the k-mesh. The density, the spin and orbital moments and the elements' shares have a Gaussian smearing of 0.1 eV. The PAW data and the cutoff, of 627 eV, are the defaults of the DFT code."]}, "run_times": {"this_property": ["r²SCAN single point (5 atoms, 686 k-points, spin-polarised): 16 s on 4 vCPUs (Intel Xeon).", "NumPy and SciPy, dipolar sum over the spin density: 3 s on 4 vCPUs (Intel Xeon).", "r²SCAN single point with force-theorem magnetic anisotropy, continued from the converged state, 2 runs (5 atoms, 686 k-points, spin-polarised): 90 s (5,488-point k-mesh for the non-self-consistent bands) and 2.9 min (18,522-point k-mesh for the non-self-consistent bands) on 4 vCPUs (Intel Xeon).", "Together these used 19 vCPU-minutes."]}}